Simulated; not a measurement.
{"formula": "BaZnO2", "space_group": "Cmcm", "property": "lattice thermal conductivity", "of": {"temperature_K": 600}, "method": {"name": "the phonons' Boltzmann equation with three-phonon, four-phonon and isotope scattering, and wave-like tunnelling between branches, on forces from r²SCAN", "program": "The DFT code, phono3py 4.13 and FourPhonon 1.3, with our own scripts for the force constants", "known_error": "In our test of r²SCAN near 300 K on 7 crystals with such strongly damped phonons, it was typically a factor of 1.4 from the measured value, and mostly too low."}, "notes": ["The crystal is taken as perfectly ordered, and any mixing of its elements on one kind of site, as in a solid solution, would usually lower the conductivity, and greatly if their masses differ widely.", "The conductivity is a mean over directions, for the perfect lattice as it is at 0 K, whether or not that survives to this temperature.", "The force constants were fitted to the forces in 140 randomly displaced supercells, with Born charges found by perturbation theory with r²SCAN.", "The strongest bonds set the cubic forces' share, which says little of a loosely held atom.", "The carriers' medians are weighted by the heat that each mode carries, and that of the free path needn't be the product of the other two. These medians follow whichever modes still carry the heat, so more scattering can raise them.", "Branches are counted from the lowest at each wavevector.", "The phonons' mesh has 1,350 wavevectors, and a listed mode's share of the heat is that of all its equivalent wavevectors together. The modes nearest Γ also stand for the longer waves that the mesh misses, so their shares, and those of the lowest frequencies, depend on the mesh. The four-phonon rates are sampled at random, so the lifetime and share of a mode that is scattered mostly that way can be far off.", "Tunnelling between branches is in the conductivity, and is left out of the shares of the heat and of the medians.", "The grains' walls are taken to scatter every phonon. The values by axis within one grain have the bulk crystal's tunnelling.", "Wavevectors q are in the reciprocal axes of the conventional cell. After ≡ comes the shortest equivalent one.", "The remaining notes are on the crystal's structure and ground state.", "The gap in r²SCAN is typically 20 to 30% too narrow, by our tests."], "caution": "Some of these results are doubtful; see the notes after them.", "values": {"conductivity_W_per_m_K": 2.4, "conductivity_by_axis_W_per_m_K": {"a": 2.9, "b": 1.9, "c": 2.3}, "isotopically_pure_conductivity_W_per_m_K": 2.4, "conductivity_in_100_nm_grains_W_per_m_K": 1.9, "conductivity_by_axis_within_one_100_nm_grain_W_per_m_K": {"a": 2.5, "b": 1.4, "c": 1.9}, "frequency_below_which_heat_is_carried_in_100_nm_grains_cm-1": {"50%": 68, "90%": 267}, "percent_of_heat_by_the_lowest_three_branches_in_100_nm_grains": 58, "lattice_thermal_diffusivity_mm2_per_s": 0.92, "isochoric_heat_capacity_MJ_per_m3_K": 2.57, "heat_carriers": {"median_free_path_nm": 12, "median_speed_km_per_s": 2.5, "median_lifetime_ps": 4.8, "percent_of_heat_capacity_that_carries_half_the_heat": 0.92}, "frequency_below_which_heat_is_carried_cm-1": {"50%": 55, "90%": 212}, "percent_of_heat_by_frequency_cm-1": {"0 to 50": 44, "50 to 100": 26, "100 to 150": 14, "150 to 200": 5, "200 to 250": 2, "250 to 300": 2, "300 to 350": 1, "350 to 400": 1, "over 400": 5}, "percent_of_heat_by_branch": {"1": 19, "2": 27, "3": 21, "4": 2, "5": 5, "6": 2, "7 to 24": 24}, "modes_that_carry_the_most_heat": [{"branch": 2, "at": "q = (1/15, 1/5, 0)", "equivalent_wavevectors": 4, "frequency_cm-1": 25, "speed_km_per_s": 2.9, "lifetime_ps": 54, "percent_of_heat": 3.5}, {"branch": 3, "at": "q = (0, 1/5, 0)", "equivalent_wavevectors": 2, "frequency_cm-1": 30, "speed_km_per_s": 5.3, "lifetime_ps": 26, "percent_of_heat": 2.9}, {"branch": 3, "at": "q = (0, 0, 1/9)", "equivalent_wavevectors": 2, "frequency_cm-1": 31, "speed_km_per_s": 4.8, "lifetime_ps": 20, "percent_of_heat": 2.1}, {"branch": 1, "at": "q = (1/15, 1/5, 1/9)", "equivalent_wavevectors": 8, "frequency_cm-1": 29, "speed_km_per_s": 2.7, "lifetime_ps": 21, "percent_of_heat": 2.1}, {"branch": 3, "at": "q = (1/15, 0, 0)", "equivalent_wavevectors": 2, "frequency_cm-1": 35, "speed_km_per_s": 5.4, "lifetime_ps": 15, "percent_of_heat": 2.0}, {"branch": 3, "at": "q = (1/15, 0, 1/9)", "equivalent_wavevectors": 4, "frequency_cm-1": 44, "speed_km_per_s": 4.8, "lifetime_ps": 11, "percent_of_heat": 2.0}, {"branch": 3, "at": "q = (1/15, 1/5, 1/9)", "equivalent_wavevectors": 8, "frequency_cm-1": 51, "speed_km_per_s": 4.6, "lifetime_ps": 5.9, "percent_of_heat": 1.7}, {"branch": 2, "at": "q = (1/15, 1/5, 1/9)", "equivalent_wavevectors": 8, "frequency_cm-1": 31, "speed_km_per_s": 2.9, "lifetime_ps": 14, "percent_of_heat": 1.6}], "heat_capacity_weighted_anharmonic_linewidth_percent_of_frequency": 7.5, "cubic_forces_at_classical_thermal_displacements_percent_of_harmonic": 30, "four_phonon_percent_of_heat_carrying_phonons_scattering": 19, "tunnelling_percent_of_conductivity": 13}, "structure": {"cell": {"a": 3.478, "b": 11.986, "c": 5.945}, "sites": [["Ba", "4c", 0, 0.3728, 0.25], ["Zn", "4c", 0, 0.1073, 0.25], ["O", "4a", 0, 0, 0], ["O", "4c", 0, 0.691, 0.25]], "relaxed_in": "r²SCAN", "starting_structure": "a calculated one from the Alexandria database"}, "ground_state": {"method": "r²SCAN", "program": "dft", "energy_above_hull_meV_per_atom": 6, "magnetic_order": "none"}, "notes_on_the_results": {"notes": ["The conductivity would be 24% higher without four-phonon scattering, and unchanged in the relaxation-time approximation.", "Our own correction for the longest sound waves, which phono3py's mesh samples poorly, gives 10% of the conductivity.", "Tunnelling isn't calculated again for the mean values without four-phonon scattering, with one isotope of each element and in grains, but is held at 0.32 W/(m K).", "By the fitted force constants, the lowest optical mode at Γ is 83 cm⁻¹, moving the atoms mostly along a, with 99% of its kinetic energy on Ba; and the lowest mode of the waves that double the cell, at the zone-boundary point q = (1, 0, 0) ≡ (0, 1, 0), is 32 cm⁻¹, moving the atoms mostly along c, with 71% of its kinetic energy on Ba and 20% on Zn. Under 40 cm⁻¹ the fit can be off by tens of cm⁻¹, and can hide a weak instability.", "At 600 K its phonons are strongly damped. Heat then also shifts their frequencies, which is left out, and can change the value by a third or more.", "A separate calculation of its harmonic spectrum, by frozen waves, found no imaginary mode at its own wavevectors.", "The remaining notes are on the crystal's structure and ground state.", "The crystal lies 6 meV per atom above another structure of this formula, a measured one (COD 1540010) in space group P3_121."]}, "run_times": {"this_property": ["Drawing of randomly displaced supercells: 2 s on 4 vCPUs (AMD EPYC).", "r²SCAN single point, 142 runs: from 8 s (24 atoms, 2×2×2 k-mesh) to 27 s (40 atoms, 8 k-points) on 4 vCPUs (AMD EPYC), summing to 37 min.", "r²SCAN single point, 2 runs (40 atoms, 12 k-points): 9 to 11 s each on 16 vCPUs (AMD EPYC).", "r²SCAN DFPT permittivity and Born charges with their ground state (8 atoms, 144 k-points, further k-points of its own for the field's response): 13 s on 16 vCPUs (AMD EPYC).", "phono3py and FourPhonon, phonon Boltzmann transport with three-phonon scattering and randomly sampled four-phonon processes, after a fit of force constants to given forces (8 atoms, 1,350 three-phonon q-points): 3.1 min on 16 vCPUs (Intel Xeon).", "Together these used 3.4 vCPU-hours."]}}